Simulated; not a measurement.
{"formula": "YV4Fe8", "space_group": "I4/mmm", "property": "orbital make-up of the electronic states", "method": {"name": "r²SCAN, with Löwdin's projections of the states", "program": "our DFT code", "known_error": "In our tests on 61 crystals, our DFT code and VASP agreed within 0.05 eV on a centre and 1 point on a share nine times in ten, but another choice of orbitals often changes a share by 10 to 60% of itself, and typically moves a centre by 0.1 eV, or by 0.3 for an early metal's d and 0.7 for a metal's p."}, "notes": ["Our DFT code projects the states on free atoms' orbitals, made orthogonal by Löwdin's method, and our own script averages over energy, so counts and shares are approximate.", "A shell's centre is the mean energy of the middle 80% of its filled states, over all its element's atoms, and its marks are the means around their 10% and 90% points. Its count includes its share of the bonds, so a formally empty shell has one too.", "Energies are from the Fermi level, and states are counted down to −12 eV, or −17 for Y 4d and V 3d. A shell may have gaps between its marks, so its centre is a mean and needn't be a level. Weight in a distant band can pull a mark far out, and the centre too.", "Densities of states are of both spins, and are converged to about 5%, except beside narrow peaks and in dips. Those at the Fermi level are averaged over about 0.1 eV, so beside a steep edge they take in its tail.", "The rest of the states lies in shells that aren't named, such as most elements' outer s, or in no orbital, as between the atoms. Most metals' empty p shells aren't projected on, so their neighbours' counts and shares take in part of that weight.", "The d shell of Y is wide enough to take in part of the neighbours' states, so its weight in the filled states and at the Fermi level can be too high.", "The remaining notes are on the crystal's structure and ground state.", "r²SCAN puts the magnetic metals Cr, Fe and Co too low in energy beside many of their compounds, so one that has been made can seem unstable, most of all where that element is among its competing phases.", "r²SCAN can give a metal moments that are too large, or that the real one lacks, and can choose the wrong order."], "values": {"filled_shells": {"Y 4d": {"electrons_per_atom": 2.4, "centre_eV": -2.34, "lower_mark_eV": -4.7, "upper_mark_eV": -0.5}, "V 3d": {"electrons_per_atom": 3.9, "centre_eV": -2.11, "lower_mark_eV": -4.0, "upper_mark_eV": -0.6}, "Fe 3d": {"electrons_per_atom": 6.8, "centre_eV": -2.63, "lower_mark_eV": -4.3, "upper_mark_eV": -0.9}}, "states_at_the_fermi_level_per_eV_per_atom": 0.54, "mean_states_per_eV_per_atom_in_ranges_from_the_fermi_level": {"−1.5 to 0 eV": 1.04, "−0.3 to 0 eV": 0.72, "0 to 0.3 eV": 0.65, "0 to 1.5 eV": 1.11}, "shares_at_the_fermi_level_percent": {"V 3d": 40, "Fe 3d": 34, "Y 4d": 6, "the rest": 20}, "states_at_the_fermi_level_per_eV_per_atom_of_its_element": {"Y 4d": 0.42, "V 3d": 0.7, "Fe 3d": 0.29}}, "structure": {"cell": {"a": 8.616, "c": 4.747}, "sites": [["Y", "2a", 0, 0, 0], ["V", "8i", 0.3583, 0, 0], ["Fe", "8f", 0.25, 0.25, 0.25], ["Fe", "8j", 0.2727, 0.5, 0]], "relaxed_in": "r²SCAN", "starting_structure": "a guess, made by putting other elements into another crystal's structure, and relaxing or resizing it with learned potentials"}, "ground_state": {"method": "r²SCAN", "program": "our DFT code", "energy_above_hull_meV_per_atom": 79, "magnetic_order": "ferrimagnetic"}, "notes_on_the_results": {"notes": ["Within 1.5 eV of the Fermi level the density of states, per eV and atom and averaged over about 0.1 eV, is highest (1.87) at −1.45 eV. Within 1.5 eV of the Fermi level it is lowest (0.54) at the Fermi level."]}, "run_times": {"this_property": ["Our DFT code, r²SCAN single point with density of states (13 atoms, 9×9×9 k-mesh, 16×16×16 k-mesh for the density of states, spin-polarised): 2.9 min on 16 vCPUs (Intel Xeon)."]}}